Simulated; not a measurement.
{"material": "amorphous SiO₂/largely crystalline HfO₂ with an oxide layer of Sr, at 10.9×10¹⁴ cations/cm²", "family": "thinner and thicker dipole layers between amorphous silica and largely crystalline hafnia", "design": {"dopant": "Sr", "codopant": null, "share": 50, "cations": 12}, "added_cations_1e14_per_cm2": {"Sr": 10.88}, "method": "Learned potentials made this structure. NEP89 quenched the two films, and PET-MAD relaxed them, and then, with every mass set to 25 u, melted the middle of the stack at 5000 K, held it at 3200 K for 4.5 ps, cooled it to 1400 K in 9 ps and then to 100 K, and relaxed it. r²SCAN at 500 eV (PAW, Γ point, dipole correction) then relaxed it for up to 12 steps, towards 0.12 eV/Å. Atoms tagged 0 stayed where the potentials put them, and those tagged 2 moved as one body. The undoped stacks' and crystalline oxides' values were calculated beforehand in the DFT code, with the same PAW files. A threshold shift is the vacuum step of a blank, which is the same stack with a layer of HfO₂, less this stack's. The blank's layer has as many cations as this one. What HSE06 adds to the blank is taken from a blank with eight. No cell was tested for whether bonds still join the silica to the hafnia.", "check_against_measurements": "At this dose the method failed its check. With La, Al and Y, mean shifts from the blank were 0.37 V off, where predicting no shift gives 0.29, though the three came out in the measured order. From the stack with no layer, which wasn't the check's zero, they were 0.20 V off. The measured values were interpolated or scaled from other doses, and the other elements and quantities are unchecked at this one. Measured with Sr alone, in other stacks: the most negative of five caps of unknown dose (Kirsch et al., Applied Physics Letters, 2008), whose shifts were 0.25 to 0.6 V in size (Sivasubramani et al., VLSI Symposium 2007).", "limits": "There is no silicon channel, gate metal or fixed charge, and the layer was put at the interface by hand. The potentials have no explicit long-range electrostatics. PET-MAD's energies favour large dipoles more than r²SCAN's do, so it probably exaggerates differences between layers. The slab's free faces can set its gap. The melt's height is fixed by an assumed volume for each oxide, which the added thickness mostly repeats.", "note": "This is one small glass. Its step scatters from glass to glass by 0.6 to 1.2 V, depending on the layer, so only the mean of many is a prediction. A state's shares are as the DFT code divides it among the atoms, and another division would give other shares.", "zero_of_the_shifts": "The blank only adds HfO₂ to HfO₂, which should shift nothing, yet its vacuum step lies 0.41 ± 0.05 V from that of the stack with no layer, for an unknown cause. So the zero of these shifts is unsure by about that much, and those from the blank were mostly more negative than the measured ones.", "threshold_shift_of_all_cells_V": {"mean": -1.608, "standard_error": 0.092, "cells": 128, "mean_from_the_stack_with_no_layer": -1.198}, "r2SCAN": {"vacuum_step_hafnia_less_silica_eV": -0.536, "slab_gap_eV": 3.36, "highest_filled_state_shares": {"O": 0.92, "Si": 0.01, "Hf": 0.0, "Sr": 0.06}, "lowest_empty_state_shares": {"O": 0.54, "Si": 0.04, "Hf": 0.01, "Sr": 0.41}, "threshold_shift_V": -0.7, "largest_force_left_eV_per_angstrom": 0.084, "dopants": {"Sr": {"effective_coordination_number": 4.7, "oxygen_bond_angstrom": 2.493, "share_of_its_oxygens_on_Si": 0.52, "share_of_its_oxygens_on_Hf": 0.38}}, "Si_O_Si_bridges": 43, "oxygens_on_one_Si": 10, "O_O_bonds": 0}, "structure_from_the_learned_potentials": {"cell_angstrom": [10.5, 10.5, 31.0], "elements": "O Si O O Si Si O O O O O Si O Si O Si O O Si O O O O Si Si O Si O Si O Si O O O Si Si O O Si O O O Si O Si O Si Si Si O O O Si Si O O O Si O O O O O O O Si O O O O O O O O O Hf Hf O O O O O O O O Hf O O O O O O O Hf O O O O O O Hf Hf O O O O Hf O Hf Hf O O O Hf Hf O O O O Hf O O O Hf O Hf O O O Hf Hf Hf O Hf O Hf O Hf Hf Hf Hf O O Hf Sr Sr Sr O O Sr O O Sr Sr O Sr Sr O Sr O O O Sr O Sr O Sr O", "tags": "100000110010011000101101101111001010101110010001001100001110001000001010212211122222122112221212211112211111122111121221112122222222221111221111111111111111111111111111", "positions_angstrom": [[8.258, 9.358, 9.866], [5.124, 1.172, 6.486], [5.323, 3.706, 8.824], [8.865, 1.651, 6.189], [7.66, 2.62, 6.708], [10.136, 1.412, 7.159], [5.499, 1.2, 12.763], [3.839, 0.366, 10.726], [8.237, 4.099, 6.456], [4.528, 6.225, 8.83], [8.057, 0.866, 12.526], [8.641, 9.618, 8.316], [7.549, 8.554, 5.465], [0.684, 1.362, 14.604], [1.116, 5.134, 11.831], [0.167, 6.698, 8.85], [8.772, 8.165, 7.614], [3.753, 8.69, 9.291], [2.887, 10.003, 9.69], [9.89, 0.076, 8.038], [1.29, 2.913, 10.41], [1.927, 0.359, 14.649], [0.75, 8.021, 8.054], [0.536, 8.547, 11.274], [9.57, 0.676, 11.96], [2.434, 0.303, 8.35], [7.225, 8.537, 10.841], [7.807, 7.504, 11.897], [2.118, 4.056, 11.287], [3.363, 4.425, 10.258], [5.025, 7.752, 8.875], [9.002, 6.321, 5.646], [6.157, 1.672, 10.471], [10.246, 2.674, 8.188], [6.988, 1.944, 13.163], [6.013, 2.256, 9.021], [9.745, 1.361, 10.518], [3.163, 4.462, 7.427], [10.25, 2.793, 9.863], [1.176, 2.985, 14.711], [6.103, 9.61, 11.353], [3.552, 1.296, 6.106], [1.809, 5.321, 7.125], [10.493, 1.443, 13.073], [9.44, 5.14, 6.674], [1.423, 5.681, 8.678], [2.34, 0.419, 6.74], [2.665, 3.733, 14.266], [8.935, 7.883, 6.006], [7.305, 10.165, 7.592], [9.89, 9.589, 11.892], [7.189, 3.461, 12.638], [4.047, 4.688, 8.819], [1.264, 8.144, 6.505], [5.156, 1.198, 8.124], [0.493, 4.634, 6.404], [6.301, 7.585, 9.856], [5.348, 0.525, 11.295], [9.286, 3.937, 10.423], [9.471, 5.82, 8.152], [0.996, 1.225, 6.334], [10.416, 8.448, 5.601], [2.452, 5.265, 14.728], [2.024, 6.709, 6.258], [6.22, 2.295, 5.996], [6.49, 9.203, 6.543], [7.465, 2.416, 8.312], [5.609, 8.139, 7.399], [10.354, 7.386, 10.282], [2.268, 9.375, 6.218], [2.859, 3.414, 12.647], [5.518, 10.246, 5.809], [4.446, 5.002, 25.485], [3.258, 5.299, 20.958], [6.93, 10.251, 23.718], [8.405, 3.251, 25.105], [9.461, 6.733, 21.211], [5.706, 8.538, 21.802], [0.411, 4.917, 21.859], [1.68, 3.248, 23.719], [4.448, 8.5, 25.482], [6.927, 3.252, 23.722], [9.653, 3.26, 23.517], [4.448, 1.501, 25.482], [3.188, 8.234, 21.442], [5.815, 5.002, 24.012], [4.406, 10.253, 23.525], [5.268, 0.972, 17.067], [0.185, 3.23, 19.707], [1.68, 6.748, 23.721], [2.006, 1.496, 25.532], [9.7, 1.503, 25.471], [8.213, 1.671, 21.412], [0.567, 4.998, 24.004], [8.344, 7.021, 19.47], [7.26, 8.502, 25.533], [2.005, 4.996, 25.534], [8.468, 4.917, 21.095], [2.528, 0.098, 20.84], [2.67, 2.942, 20.43], [1.427, 1.442, 19.806], [0.57, 8.497, 24.002], [4.402, 6.753, 23.527], [5.604, 4.99, 21.934], [8.353, 8.469, 21.515], [2.215, 4.991, 18.141], [4.534, 9.833, 17.814], [0.22, 10.148, 19.68], [6.767, 1.478, 20.003], [0.57, 1.497, 24.001], [7.261, 1.5, 25.532], [6.198, 8.764, 17.918], [2.373, 1.099, 18.136], [9.378, 10.241, 21.313], [4.374, 3.424, 21.393], [2.006, 8.499, 25.533], [7.939, 10.251, 19.723], [6.929, 6.751, 23.723], [1.683, 10.248, 23.716], [1.571, 4.815, 19.982], [5.443, 3.118, 19.79], [0.668, 7.653, 15.67], [9.699, 5.003, 25.478], [9.543, 3.277, 21.425], [9.7, 8.5, 25.473], [8.406, 6.749, 25.106], [4.4, 3.256, 23.527], [9.653, 6.752, 23.517], [7.258, 5.001, 25.535], [3.151, 3.247, 25.111], [8.406, 10.249, 25.103], [5.818, 1.5, 24.011], [9.656, 10.252, 23.517], [3.153, 10.247, 25.108], [0.321, 8.605, 21.87], [6.968, 8.402, 19.812], [0.272, 1.46, 21.801], [4.58, 6.728, 21.426], [3.152, 6.747, 25.111], [5.818, 8.501, 24.01], [4.306, 10.097, 21.477], [5.512, 6.864, 19.702], [5.294, 1.499, 21.857], [1.632, 8.645, 20.246], [3.992, 3.062, 17.605], [2.579, 7.626, 14.304], [7.374, 5.192, 10.718], [8.974, 5.37, 14.721], [5.292, 10.4, 19.776], [4.3, 0.744, 14.827], [6.968, 1.918, 14.766], [10.1, 0.956, 15.725], [6.663, 4.394, 15.07], [7.054, 4.882, 18.998], [1.582, 9.501, 10.474], [9.865, 3.992, 12.958], [0.476, 5.362, 16.259], [3.867, 3.058, 15.083], [7.829, 0.874, 16.784], [5.592, 4.943, 17.077], [0.683, 6.769, 19.964], [2.852, 8.695, 18.65], [9.484, 7.602, 13.902], [3.831, 9.022, 16.107], [4.089, 6.65, 17.599], [1.08, 7.878, 12.585], [1.254, 9.73, 16.796], [7.692, 2.404, 18.586]]}, "structure_after_r2SCAN": {"cell_angstrom": [10.5, 10.5, 31.0], "elements": "O Si O O Si Si O O O O O Si O Si O Si O O Si O O O O Si Si O Si O Si O Si O O O Si Si O O Si O O O Si O Si O Si Si Si O O O Si Si O O O Si O O O O O O O Si O O O O O O O O O Hf Hf O O O O O O O O Hf O O O O O O O Hf O O O O O O Hf Hf O O O O Hf O Hf Hf O O O Hf Hf O O O O Hf O O O Hf O Hf O O O Hf Hf Hf O Hf O Hf O Hf Hf Hf Hf O O Hf Sr Sr Sr O O Sr O O Sr Sr O Sr Sr O Sr O O O Sr O Sr O Sr O", "tags": "100000110010011000101101101111001010101110010001001100001110001000001010212211122222122112221212211112211111122111121221112122222222221111221111111111111111111111111111", "positions_angstrom": [[8.229, 9.374, 9.862], [5.124, 1.172, 6.486], [5.323, 3.706, 8.824], [8.865, 1.651, 6.189], [7.66, 2.62, 6.708], [10.136, 1.412, 7.159], [5.509, 1.275, 12.743], [3.841, 0.369, 10.724], [8.237, 4.099, 6.456], [4.528, 6.225, 8.83], [8.062, 0.946, 12.49], [8.641, 9.618, 8.316], [7.549, 8.554, 5.465], [0.724, 1.38, 14.528], [1.17, 5.18, 11.766], [0.167, 6.698, 8.85], [8.772, 8.165, 7.614], [3.753, 8.69, 9.291], [2.881, 9.999, 9.697], [9.89, 0.076, 8.038], [1.304, 2.922, 10.392], [1.966, 0.373, 14.553], [0.75, 8.021, 8.054], [0.492, 8.564, 11.278], [9.57, 0.73, 11.931], [2.434, 0.303, 8.35], [7.209, 8.564, 10.859], [7.787, 7.531, 11.915], [2.141, 4.056, 11.268], [3.384, 4.414, 10.249], [5.025, 7.752, 8.875], [9.002, 6.321, 5.646], [6.181, 1.645, 10.45], [10.246, 2.674, 8.188], [6.999, 2.033, 13.116], [6.013, 2.256, 9.021], [9.738, 1.389, 10.479], [3.163, 4.462, 7.427], [10.266, 2.814, 9.852], [1.197, 3.0, 14.672], [6.084, 9.622, 11.405], [3.552, 1.296, 6.106], [1.809, 5.321, 7.125], [10.527, 1.494, 13.006], [9.44, 5.14, 6.674], [1.423, 5.681, 8.678], [2.34, 0.419, 6.74], [2.686, 3.745, 14.24], [8.935, 7.883, 6.006], [7.305, 10.165, 7.592], [9.865, 9.64, 11.861], [7.181, 3.54, 12.556], [4.047, 4.688, 8.819], [1.264, 8.144, 6.505], [5.156, 1.198, 8.124], [0.493, 4.634, 6.404], [6.284, 7.613, 9.872], [5.347, 0.548, 11.303], [9.329, 3.982, 10.399], [9.471, 5.82, 8.152], [0.996, 1.225, 6.334], [10.416, 8.448, 5.601], [2.476, 5.288, 14.667], [2.024, 6.709, 6.258], [6.22, 2.295, 5.996], [6.49, 9.203, 6.543], [7.465, 2.416, 8.312], [5.609, 8.139, 7.399], [10.322, 7.411, 10.262], [2.268, 9.375, 6.218], [2.86, 3.414, 12.621], [5.518, 10.246, 5.809], [4.634, 4.951, 25.374], [3.462, 5.26, 20.808], [7.118, 10.2, 23.606], [8.593, 3.201, 24.993], [9.655, 6.693, 21.097], [5.899, 8.49, 21.684], [0.602, 4.865, 21.748], [1.868, 3.197, 23.607], [4.636, 8.449, 25.37], [7.115, 3.202, 23.61], [9.841, 3.209, 23.406], [4.636, 1.45, 25.371], [3.38, 8.187, 21.312], [6.003, 4.951, 23.901], [4.594, 10.202, 23.414], [5.378, 0.933, 16.961], [0.352, 3.187, 19.606], [1.868, 6.697, 23.61], [2.194, 1.445, 25.421], [9.888, 1.453, 25.359], [8.386, 1.628, 21.334], [0.755, 4.948, 23.892], [8.539, 6.976, 19.337], [7.448, 8.452, 25.422], [2.193, 4.945, 25.422], [8.655, 4.884, 21.013], [2.703, 0.053, 20.742], [2.832, 2.908, 20.346], [1.588, 1.409, 19.724], [0.758, 8.446, 23.89], [4.59, 6.703, 23.415], [5.788, 4.944, 21.815], [8.534, 8.412, 21.392], [2.35, 4.953, 18.044], [4.7, 9.769, 17.7], [0.39, 10.111, 19.573], [6.934, 1.426, 19.936], [0.758, 1.447, 23.889], [7.449, 1.45, 25.42], [6.39, 8.737, 17.778], [2.496, 1.09, 18.035], [9.555, 10.197, 21.21], [4.546, 3.384, 21.291], [2.194, 8.449, 25.421], [8.102, 10.211, 19.634], [7.117, 6.7, 23.611], [1.871, 10.198, 23.604], [1.743, 4.765, 19.894], [5.588, 3.056, 19.689], [0.718, 7.692, 15.659], [9.887, 4.953, 25.366], [9.711, 3.231, 21.322], [9.888, 8.449, 25.362], [8.594, 6.699, 24.994], [4.588, 3.206, 23.416], [9.841, 6.702, 23.405], [7.446, 4.95, 25.424], [3.339, 3.196, 25.0], [8.594, 10.199, 24.991], [6.006, 1.45, 23.899], [9.844, 10.201, 23.405], [3.341, 10.197, 24.997], [0.498, 8.559, 21.759], [7.157, 8.348, 19.695], [0.446, 1.413, 21.689], [4.769, 6.682, 21.317], [3.34, 6.696, 25.0], [6.006, 8.451, 23.899], [4.484, 10.044, 21.366], [5.687, 6.837, 19.579], [5.489, 1.447, 21.747], [1.813, 8.615, 20.144], [4.131, 3.03, 17.545], [2.581, 7.668, 14.234], [7.416, 5.24, 10.694], [9.043, 5.436, 14.682], [5.449, 10.353, 19.656], [4.323, 0.757, 14.785], [7.028, 2.04, 14.714], [10.141, 0.937, 15.633], [6.764, 4.5, 15.002], [7.188, 4.831, 18.95], [1.59, 9.479, 10.49], [9.935, 4.076, 12.935], [0.556, 5.412, 16.258], [3.891, 3.072, 15.046], [7.909, 0.915, 16.692], [5.734, 4.904, 17.031], [0.87, 6.729, 19.864], [3.004, 8.67, 18.532], [9.454, 7.703, 13.999], [3.962, 9.006, 15.983], [4.208, 6.594, 17.513], [0.974, 7.872, 12.6], [1.335, 9.758, 16.757], [7.868, 2.384, 18.542]]}, "run_times": ["melt and quench of 2 cells with the learned potential PET-MAD, 64 runs (168 atoms): 3,206 to 5,577 s each on 4 vCPUs (AMD EPYC, Intel Xeon).", "r²SCAN relaxation, 128 runs (168 atoms): 98 to 1,326 s each on 16 vCPUs (AMD EPYC, Intel Xeon).", "HSE06 single point, 4 runs (168 atoms): 426 to 1,154 s each on 16 vCPUs (AMD EPYC, Intel Xeon)."]}